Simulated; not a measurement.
{"subject": "A step of wet etching: the Si–Ge bond of SiH₂(GeH₃)–GeH₃, attacked in water by HO₂⁻, as an oxidant, with 3 further water molecules", "context": "The cluster is a free molecule that stands for one site of SiGe, with no lattice to hold it. The etchant is met in the SC-1 clean. Clusters and etchants are crossed systematically, so this needn't be a workable etch, and one step's rate isn't a film's etch rate.", "cluster_smiles": "[GeH3][SiH2:1][GeH3:2]", "etchant_smiles": "[O-:3][OH:4]", "numbered_atoms": "1 is the centre, 2 leaves it, and 3 or an atom like it attacks, and parts from 4. Protons on N, O, S and halogens are free to move, so the names are of the starting forms.", "total_charge": -1, "method": {"search": "A learned potential (OrbMol-v2), with a correction for the solvent that we fitted to DFT, searched at random for the complexes, intermediates and saddles, with protons passing directly or by way of the other molecules. It kept only paths on which the named etchant breaks the named bond, though a water may bind the centre too, and which leave the cluster's other bonds whole. So an attack by another of the molecules, on another bond or on a capping group may be faster. Most of that search ran on a quicker network that we taught to copy the potential, which then refined the lowest. All structures are closed shells, so no path by way of radicals, or of the solid's own electrons and holes, was searched.", "structures_and_vibrations": "B3LYP-D4 in PySCF, in a C-PCM continuum of water with SMD's radii (but at least 2 Å for metals), then converged the lowest candidates, followed each saddle downhill to both its ends by relaxations in short steps, and gave the vibrations, by differences of its forces. Its basis is def2-SVP on H to F, and def2-TZVP on heavier atoms without the main groups' f functions, with diffuse functions on N, chalcogens and halogens. Every structure, vibration and energy here is from DFT or beyond. ", "energies": "Final energies are single points by PySCF, in the def2-TZVPD basis with density fitting, in SMD's continuum of water at 25 °C, with SMD18's radii for Br and I and at least 2 Å for each metal. Elements past Kr have def2's scalar-relativistic core potentials, and there is no other relativity, no spin–orbit coupling and no counterpoise correction. The second continuum is C-PCM, with 1.2 times the van der Waals radii (1.32 Å for H, and at least 2.4 Å for metals) and no surface tensions. The values in a vacuum are on the same structures. There most ions with two or more negative charges don't bind their last electrons, which only the basis holds in. CCSD(T) is a composite estimate of its basis limit in a vacuum, with ωB97M-V's solvation energy added: Hartree–Fock in quadruple zeta, MP2's correlation extrapolated from triple and quadruple zeta (both by PySCF), and Psi4's DLPNO-CCSD(T) less its local MP2 in triple zeta, with its normal cut-offs, but for a tight one on pairs and looser ones on triples. The bases are jun-cc-pV(n+d)Z for H, B to F and Al to Cl, cc-pwCVnZ for the d block, and aug-cc-pwCVnZ less its highest diffuse shell for the heavier p block, with core potentials from Cu on. The d block's outer cores and the heavier p block's d shells are correlated, and other cores are frozen. On 14 small reactions of ours, the local approximation was 0.014 eV (0.6% of their mean size) from canonical CCSD(T) on average, and at most 0.04 eV (3%), and bound every complex a little too weakly.", "charges_and_bond_orders": "Charges, Wiberg's bond orders (both in intrinsic atomic orbitals) and frontier levels are ωB97M-V's in SMD. Atoms are numbered by their lines in that point's own structure, and angles are in degrees.", "free_energies": "A free energy adds to each method's energy the zero-point and thermal terms of a rigid rotor and harmonic oscillator, with Grimme's free-rotor entropy for soft modes, at 1 mol/L. Each state is the lowest arrangement that was found for it, with no symmetry number or entropy of conformers, so values are for one bond. Changes of conformer and of hydrogen bonds, the moves of protons away from an intermediate's centre or within the reactants' and products' complexes, and a metal's uptake of water are all taken to be fast.", "barriers_and_rates": "The barrier is the largest rise in free energy along the path, from the separate reactants, their complex, or any intermediate that is reached before that rise's top. B3LYP-D4, with estimated thermal terms, judges which minima off the path are so reached. But where such a minimum seemed deep enough to raise the barrier, and its way in lay within about 30 kJ/mol of that top, ωB97M-V at 25 °C settles it for all methods. Every method's barrier is along the path that is lowest by ωB97M-V, which needn't be its own lowest. Rates are Eyring's, with no tunnelling or recrossing. The continuum is that of pure water at 25 °C at every temperature, which is a rough stand-in for a hot or concentrated bath, and its own entropy is counted in the energy. Bringing molecules together costs a gas's entropy here, so a barrier from the separate reactants probably grows too fast with temperature, by roughly 15 kJ/mol in 100 K, and these rates give no reliable activation energy."}, "known_errors": "These calculations missed their check against measurements, in every method. On 31 measured rates of molecules in water, ωB97M-V's barriers are 13 kJ/mol (17%) off on average, which is over a hundredfold in rate. It orders 49 of 53 clearly different pairs of molecules' rates rightly, but its differences are about as far off as the measured ones are large. Against 19 etch rates of Si, Ge and their compounds, each taken as one site's barrier, it's 27 kJ/mol (30%) off, and orders only 16 of 21 clear pairs rightly, so it doesn't predict selectivities. Its 22 activation energies are 30 kJ/mol (51%) too low on average. No molecule tested an oxidation, fluoride's attack on Si, or any bond of Si or Ge but Si–O, and nothing tested HfO₂, ZrO₂, a low-k film or any III–V compound but AlN. For bonds of Ge, ωB97M-V rightly makes SiGe slower than Si in TMAH, but with a barrier 40 kJ/mol (46%) too high. That of Ge in H₂O₂ is 57 (83%) too high, which wrongly makes it slower than Si there, though it really etches far faster. In our oxidations by peroxides, ωB97M-V is on average 14 kJ/mol (about 12% of the barrier) above CCSD(T) at 100 highest saddles whose O–O is over 1.7 Å, by up to 49, but on average level with it at 292 shorter ones. So a barrier with a long O–O is probably too high, and its choice between two mechanisms with unlike O–O lengths is unreliable. The products' complex is the lowest oxidised form that was found, which may lie further steps beyond the last saddle. In our own tests, three new searches in place of the one, with an earlier and less thorough way of following them up, moved 102 barriers by 4 kJ/mol (6%) on average, 13 of them by over 10, and by at most 26. Converging and vibrating the structures again in a triple-zeta basis on every atom moved 21 smaller cases' barriers by 1.2 kJ/mol (1.4%) on average, and by at most 4. The forces leave out the grid's response. Adding it, on a finer grid, moved 34 structures' free energies by 0.3 kJ/mol on average (0.4% of a typical barrier), and by at most 3.", "separate_reactants": {"about": "The zero of every level is the cluster alone at 1 mol/L, and the etchant together with its waters at 1 mol/L, each in the continuum. The etchant's waters are arranged as in a further search, for forms with fewer hydrogen bonds, whose softer vibrations lower the free energy. ", "cluster": {"centre": "Si2", "centre's_charge": 0.28, "centre's_neighbours": [{"atoms": "Si2–Ge3", "group": "GeH₃, which leaves", "length_ang": 2.39, "bond_order": 1.0, "charge": 0.23}, {"atoms": "Si2–Ge1", "group": "GeH₃", "length_ang": 2.391, "bond_order": 1.0, "charge": 0.23, "angle_from_the_leaving_atom": 111}, {"atoms": "Si2–H7", "group": "H", "length_ang": 1.488, "bond_order": 0.96, "charge": -0.12, "angle_from_the_leaving_atom": 110}, {"atoms": "Si2–H8", "group": "H", "length_ang": 1.488, "bond_order": 0.96, "charge": -0.12, "angle_from_the_leaving_atom": 109}], "highest_filled_eV": -9.557, "lowest_empty_eV": 1.316}, "etchant_with_its_waters": {"molecules": "HO₂⁻ + 3 H₂O", "highest_filled_eV": -8.871, "imaginary_modes_counted_as_real_per_cm": ["54i"]}}, "mechanism": "oxidation in several steps", "lowest_path_found": [{"point": "the reactants' complex", "molecules": "Ge₂SiH₈ + HO₂⁻ + 3 H₂O", "free_energy_at_25_C_kJ_per_mol": {"ωB97M-V": 33.6, "PBE0-D3(BJ)": 35.4, "r²SCAN-D4": 33.5, "LC-ωPBE-D3(BJ)": 35.3, "CCSD(T)": 37.1, "ωB97M-V in C-PCM": 43.0}, "energy_without_thermal_terms_by_ωB97M-V_kJ_per_mol": -26.0, "centre": "Si2", "centre's_charge": 0.27, "centre's_neighbours": [{"atoms": "Si2–Ge3", "group": "GeH₃, which leaves", "length_ang": 2.392, "bond_order": 1.0, "charge": 0.24}, {"atoms": "Si2–Ge1", "group": "GeH₃", "length_ang": 2.39, "bond_order": 1.0, "charge": 0.23, "angle_from_the_leaving_atom": 115}, {"atoms": "Si2–H12", "group": "H", "length_ang": 1.49, "bond_order": 0.96, "charge": -0.12, "angle_from_the_leaving_atom": 108}, {"atoms": "Si2–H13", "group": "H", "length_ang": 1.488, "bond_order": 0.96, "charge": -0.12, "angle_from_the_leaving_atom": 109}]}, {"point": "saddle 1", "what": "Between the two ends of its descents, Si2–O5 forms.", "unstable_mode_per_cm": "86i", "that_mode_mostly_changes": ["Si2–O5"], "free_energy_at_25_C_kJ_per_mol": {"ωB97M-V": 42.0, "PBE0-D3(BJ)": 46.4, "r²SCAN-D4": 41.1, "LC-ωPBE-D3(BJ)": 50.0, "CCSD(T)": 48.7, "ωB97M-V in C-PCM": 35.5}, "energy_without_thermal_terms_by_ωB97M-V_kJ_per_mol": -26.0, "centre": "Si2", "centre's_charge": 0.37, "centre's_neighbours": [{"atoms": "Si2–Ge3", "group": "GeH₃, which leaves", "length_ang": 2.391, "bond_order": 0.97, "charge": 0.21}, {"atoms": "Si2–Ge1", "group": "GeH₃", "length_ang": 2.388, "bond_order": 0.98, "charge": 0.21, "angle_from_the_leaving_atom": 115}, {"atoms": "Si2–O5", "group": "O(O)", "length_ang": 2.319, "bond_order": 0.16, "charge": -0.53, "hydrogen_bonds_accepted": 2, "angle_from_the_leaving_atom": 81}, {"atoms": "Si2–H12", "group": "H", "length_ang": 1.485, "bond_order": 0.94, "charge": -0.14, "angle_from_the_leaving_atom": 120}, {"atoms": "Si2–H13", "group": "H", "length_ang": 1.524, "bond_order": 0.85, "charge": -0.22, "angle_from_the_leaving_atom": 98}], "other_imaginary_modes_counted_as_real_per_cm": ["13i"]}, {"point": "intermediate 1", "what": "an adduct", "molecules": "Ge₂SiH₉O₂⁻ + 3 H₂O", "free_energy_at_25_C_kJ_per_mol": {"ωB97M-V": 29.2, "PBE0-D3(BJ)": 30.8, "r²SCAN-D4": 25.0, "LC-ωPBE-D3(BJ)": 45.0, "CCSD(T)": 31.4, "ωB97M-V in C-PCM": 16.1}, "energy_without_thermal_terms_by_ωB97M-V_kJ_per_mol": -39.8, "centre": "Si2", "centre's_charge": 0.61, "centre's_neighbours": [{"atoms": "Si2–Ge3", "group": "GeH₃, which leaves", "length_ang": 2.409, "bond_order": 0.91, "charge": 0.15}, {"atoms": "Si2–Ge1", "group": "GeH₃", "length_ang": 2.585, "bond_order": 0.69, "charge": -0.04, "angle_from_the_leaving_atom": 90}, {"atoms": "Si2–O5", "group": "O(O)", "length_ang": 1.847, "bond_order": 0.42, "charge": -0.56, "hydrogen_bonds_accepted": 1, "angle_from_the_leaving_atom": 87}, {"atoms": "Si2–H12", "group": "H", "length_ang": 1.492, "bond_order": 0.9, "charge": -0.18, "angle_from_the_leaving_atom": 122}, {"atoms": "Si2–H13", "group": "H", "length_ang": 1.492, "bond_order": 0.89, "charge": -0.18, "angle_from_the_leaving_atom": 122}]}, {"point": "saddle 2", "what": "Between the two ends of its descents, Ge3–O5 forms, Si2–Ge3 breaks and O4–O5 breaks.", "unstable_mode_per_cm": "459i", "that_mode_mostly_changes": ["O4–O5", "Ge3–O5"], "free_energy_at_25_C_kJ_per_mol": {"ωB97M-V": 70.4, "PBE0-D3(BJ)": 60.3, "r²SCAN-D4": 30.8, "LC-ωPBE-D3(BJ)": 100.0, "CCSD(T)": 58.9, "ωB97M-V in C-PCM": 61.4}, "energy_without_thermal_terms_by_ωB97M-V_kJ_per_mol": 0.4, "centre": "Si2", "centre's_charge": 0.68, "centre's_neighbours": [{"atoms": "Si2–Ge3", "group": "GeH₃, which leaves", "length_ang": 2.625, "bond_order": 0.52, "charge": 0.05}, {"atoms": "Si2–Ge1", "group": "GeH₃", "length_ang": 2.413, "bond_order": 0.92, "charge": 0.14, "angle_from_the_leaving_atom": 92}, {"atoms": "Si2–O5", "group": "O(O)", "length_ang": 1.738, "bond_order": 0.6, "charge": -0.57, "hydrogen_bonds_accepted": 1, "angle_from_the_leaving_atom": 70}, {"atoms": "Si2–H12", "group": "H", "length_ang": 1.504, "bond_order": 0.87, "charge": -0.19, "angle_from_the_leaving_atom": 87}, {"atoms": "Si2–H13", "group": "H", "length_ang": 1.512, "bond_order": 0.8, "charge": -0.23, "angle_from_the_leaving_atom": 164}], "other_changing_bonds": [{"atoms": "Ge3–O5", "length_ang": 2.605, "bond_order": 0.17}, {"atoms": "O4–O5", "length_ang": 1.64, "bond_order": 0.81}]}, {"point": "the products' complex", "molecules": "GeSiH₅O⁻ + GeH₄O + 3 H₂O", "free_energy_at_25_C_kJ_per_mol": {"ωB97M-V": -401.8, "PBE0-D3(BJ)": -385.4, "r²SCAN-D4": -397.3, "LC-ωPBE-D3(BJ)": -393.7, "CCSD(T)": -407.6, "ωB97M-V in C-PCM": -404.7}, "energy_without_thermal_terms_by_ωB97M-V_kJ_per_mol": -470.7, "centre": "Si2", "centre's_charge": 0.91, "centre's_neighbours": [{"atoms": "Si2–Ge3", "group": "GeH₃(O), which leaves", "length_ang": 4.684, "bond_order": 0, "charge": 0.81}, {"atoms": "Si2–Ge1", "group": "GeH₃", "length_ang": 2.402, "bond_order": 0.93, "charge": 0.13}, {"atoms": "Si2–O5", "group": "O", "length_ang": 1.614, "bond_order": 0.9, "charge": -1.03, "hydrogen_bonds_accepted": 3}, {"atoms": "Si2–H12", "group": "H", "length_ang": 1.498, "bond_order": 0.88, "charge": -0.2}, {"atoms": "Si2–H13", "group": "H", "length_ang": 1.498, "bond_order": 0.88, "charge": -0.2}]}], "barrier": {"at_25_C_kJ_per_mol": {"ωB97M-V": 70.4, "PBE0-D3(BJ)": 60.3, "r²SCAN-D4": 41.1, "LC-ωPBE-D3(BJ)": 100.0, "CCSD(T)": 58.9, "ωB97M-V in C-PCM": 61.4}, "range_over_the_methods_kJ_per_mol": 58.9, "that_range_as_percent_of_ωB97M-V's_barrier": 84, "by_ωB97M-V_it_runs": "from the separate reactants to saddle 2", "its_parts_by_ωB97M-V_kJ_per_mol": {"energy_in_a_vacuum": -78.4, "the_continuum": 78.8, "zero_point_energy": 9.5, "thermal_enthalpy": -3.4, "minus_T_times_entropy": 63.9}, "the_same_rise_by_the_structures'_B3LYP-D4_kJ_per_mol": 71.8}, "rates": [{"celsius": 25, "barrier_by_ωB97M-V_kJ_per_mol": 70.4, "log10_of_the_rate_per_second_with_1_mol_per_L_of_etchant": {"ωB97M-V": 0.5, "PBE0-D3(BJ)": 2.2, "r²SCAN-D4": 5.6, "LC-ωPBE-D3(BJ)": -4.7, "CCSD(T)": 2.5, "ωB97M-V in C-PCM": 2.0}, "log10_of_the_dilute_rate_constant_from_the_separate_reactants_by_ωB97M-V_L_per_mol_s": 0.5}, {"celsius": 80, "barrier_by_ωB97M-V_kJ_per_mol": 81.5, "log10_of_the_rate_per_second_with_1_mol_per_L_of_etchant": {"ωB97M-V": 0.8, "PBE0-D3(BJ)": 2.3, "r²SCAN-D4": 5.2, "LC-ωPBE-D3(BJ)": -3.6, "CCSD(T)": 2.5, "ωB97M-V in C-PCM": 2.1}}], "net_reaction": {"about": "That bond's reaction with the neutral reagent, between separate molecules in the continuum with no explicit water, each at 1 mol/L but for water, which is pure. The path's own products may differ from these, as by taking up water. Against eight measured equilibria, ωB97M-V's net reactions are 28 kJ/mol (109%) too favourable for the four in which HF replaces a borate's OH, and 6 (47%) off on average for the rest.", "smiles": "OO + [GeH3][SiH2][GeH3] >> O + [GeH3][O][SiH2][GeH3]", "free_energy_at_25_C_kJ_per_mol": {"ωB97M-V": -418.2, "PBE0-D3(BJ)": -396.6, "r²SCAN-D4": -407.6, "LC-ωPBE-D3(BJ)": -411.7, "CCSD(T)": -424.5, "ωB97M-V in C-PCM": -415.4}, "energy_without_thermal_terms_by_ωB97M-V_kJ_per_mol": -431.8}, "starts_in_the_search": 8464, "series": ["Si–GeH₃, with H or GeH₃ on the centre, in which what changes is the number of GeH₃ groups on the centre", "Si(GeH₃)–GeH₃, with H or OH on the centre, in which what changes is the number of OH groups on the centre", "Si(GeH₃)–GeH₃, with H or F on the centre, in which what changes is the number of F groups on the centre", "MH₂ with two M′H₃ groups, one of which leaves, in which what changes is the elements M and M′", "SiH₂(GeH₃)–GeH₃ with each etchant"], "structures_ang": {"the separate cluster": ["Ge -1.961 -0.333 0.190", "Si 0.163 0.576 0.803", "Ge 1.845 -0.081 -0.761", "H -2.370 0.162 -1.212", "H -1.897 -1.874 0.157", "H -3.062 0.081 1.189", "H 0.534 0.108 2.167", "H 0.075 2.062 0.844", "H 1.973 -1.617 -0.805", "H 3.225 0.506 -0.394", "H 1.476 0.410 -2.177"], "the reactants' complex": ["Ge -2.474 0.154 -0.478", "Si -1.420 -1.944 -0.926", "Ge 0.484 -2.447 0.431", "O 2.456 0.965 0.836", "O 1.082 1.188 0.384", "O 1.207 0.470 -2.148", "O -0.311 0.847 2.583", "O 0.901 3.795 0.084", "H -3.661 0.344 -1.451", "H -1.525 1.352 -0.646", "H -3.038 0.168 0.957", "H -2.436 -3.009 -0.695", "H -1.028 -2.017 -2.360", "H 1.760 -1.752 -0.085", "H 0.262 -2.034 1.899", "H 0.748 -3.970 0.410", "H 2.533 -0.004 0.807", "H 1.142 0.732 -1.177", "H 1.470 -0.461 -2.128", "H -0.482 -0.105 2.627", "H 0.210 0.966 1.726", "H 1.135 3.966 -0.839", "H 0.986 2.795 0.189"], "saddle 1": ["Ge -2.205 1.752 0.548", "Si -1.387 0.686 -1.426", "Ge -1.087 -1.680 -1.254", "O 1.277 1.934 -0.221", "O 0.587 0.650 -0.210", "O 0.630 -0.115 2.303", "O 2.523 -0.959 -1.014", "O 2.561 -2.028 1.593", "H -2.483 0.710 1.657", "H -1.196 2.764 1.147", "H -3.526 2.531 0.332", "H -0.504 1.484 -2.315", "H -2.654 0.679 -2.273", "H -2.471 -2.376 -1.222", "H -0.324 -2.148 0.003", "H -0.337 -2.258 -2.479", "H 0.571 0.193 1.343", "H 0.693 2.500 0.316", "H -0.257 -0.444 2.510", "H 1.785 -0.327 -0.748", "H 3.286 -0.392 -1.200", "H 2.645 -1.730 0.660", "H 1.870 -1.427 1.951"], "intermediate 1": ["Ge 2.597 -1.266 -2.212", "Si 1.319 -0.583 -0.072", "Ge -0.219 -2.405 -0.414", "O 0.874 1.009 2.132", "O 0.343 -0.163 1.439", "O -2.764 2.251 0.282", "O -0.203 3.087 0.733", "O -2.323 -0.019 1.691", "H 3.306 -2.669 -2.272", "H 3.807 -0.310 -2.533", "H 1.844 -1.259 -3.594", "H 2.585 -0.750 0.698", "H 1.100 0.760 -0.685", "H -0.966 -2.199 -1.756", "H -1.312 -2.674 0.655", "H 0.569 -3.730 -0.574", "H 0.474 1.766 1.623", "H -2.698 1.402 0.794", "H -3.422 2.783 0.754", "H 0.243 3.072 -0.127", "H -1.142 2.838 0.535", "H -2.676 -0.838 1.311", "H -1.334 -0.103 1.591"], "saddle 2": ["Ge 1.397 -0.165 -1.810", "Si 1.512 -0.662 0.549", "Ge -0.110 -2.712 0.309", "O 0.161 0.849 2.584", "O 0.148 -0.469 1.609", "O -1.768 2.091 -1.029", "O 0.247 2.877 0.659", "O -2.409 0.126 0.745", "H -0.063 0.006 -2.306", "H 1.992 -1.291 -2.696", "H 2.134 1.141 -2.218", "H 2.612 -1.667 0.749", "H 2.234 0.575 1.035", "H -1.577 -2.577 -0.212", "H -0.242 -3.641 1.558", "H 0.567 -3.643 -0.758", "H 0.182 1.568 1.906", "H -1.345 1.649 -1.782", "H -2.060 1.349 -0.440", "H 1.088 2.758 0.192", "H -0.447 2.641 -0.007", "H -2.746 -0.673 0.312", "H -1.505 -0.130 1.050"], "the products' complex": ["Ge 2.326 -1.319 1.653", "Si 1.217 0.811 1.695", "Ge -0.362 -1.889 -1.791", "O 0.321 -0.211 -1.704", "O -0.023 0.862 0.664", "O -1.203 1.854 -2.769", "O -2.163 -0.620 1.212", "O -1.323 2.980 -0.184", "H 2.873 -1.679 0.250", "H 1.388 -2.480 2.064", "H 3.536 -1.371 2.622", "H 2.259 1.847 1.404", "H 0.801 1.049 3.114", "H -0.121 -2.585 -0.441", "H -1.867 -1.789 -2.104", "H 0.401 -2.570 -2.938", "H -1.900 -1.532 1.025", "H -0.664 1.073 -2.502", "H 0.205 0.186 -0.782", "H -1.346 -0.078 1.010", "H -1.330 2.329 -1.918", "H -2.201 2.943 0.224", "H -0.825 2.190 0.196"]}, "run_times": ["search by a learned potential (OrbMol-v2) plus a model of solvation, 4 runs (11 to 23 atoms): 15 to 966 s each on 16 vCPUs (AMD EPYC, Intel Xeon).", "convergence of saddles, with the descents to their ends, by B3LYP-D4 in C-PCM water, in PySCF, 2 runs (23 atoms): 415 to 673 s each on 8 vCPUs (AMD EPYC).", "relaxation of the lowest candidates by B3LYP-D4 in C-PCM water, in PySCF, 3 runs (23 atoms): 364 to 462 s each on 8 vCPUs (AMD EPYC, Intel Xeon).", "vibrations by B3LYP-D4 in C-PCM water, in PySCF, 5 runs (23 atoms): 601 to 782 s each on 16 vCPUs (AMD EPYC, Intel Xeon).", "relaxation of the lowest candidates by B3LYP-D4 in C-PCM water, in PySCF, 5 runs (3 to 12 atoms): 17 to 139 s each on 4 vCPUs (AMD EPYC).", "vibrations by B3LYP-D4 in C-PCM water, in PySCF, 5 runs (3 to 12 atoms): 7 to 320 s each on 4 vCPUs (AMD EPYC).", "search by a learned potential (OrbMol-v2) plus a model of solvation, 2 runs (3 to 4 atoms): 10 to 60 s each on 4 vCPUs (AMD EPYC).", "def2-TZVPD single points in PySCF, in four functionals in SMD water, and in ωB97M-V also in C-PCM and a vacuum, 10 runs (3 to 23 atoms): 18 to 667 s each on 4 vCPUs (AMD EPYC, Intel Xeon)."]}